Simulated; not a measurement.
{"formula": "YbAg", "space_group": "Pnma", "property": "optical response and colour of a metal", "method": {"name": "r²SCAN", "program": "dft", "known_error": "In our tests on 21 metals, its reflectance near 633 nm missed the measured one by 4 percentage points in the median, but by 19 to 28 in copper, TiN and AuAl₂, and in an earlier test by 38 in VN."}, "notes": ["The spectrum is that of independent particles, without local fields or spin–orbit coupling. The free electrons' damping isn't calculated, but taken as 0.1 eV. The transitions between bands are smeared by 0.1 eV, and their lifetimes, which would smooth peaks and dips, are left out.", "A reflectance is a flat surface's at normal incidence, and the colour is that of its mirror reflection in daylight. They and ε are means over polarisations. The film is free-standing and has that mean ε, and the sunlight is AM1.5G. The sphere is far smaller than the wavelength, and a value for a range is a mean over photon energy.", "r²SCAN puts the filled d bands of Ag too high, so any transitions from them begin too low, in a true metal by some tenths of an eV. Correlation, which makes the electrons of a narrow f band heavier, is left out, so the real plasma energies are probably lower. r²SCAN misplaces the f levels of Yb, so the transitions from or to them are unreliable.", "The lowest plasmon is taken as the first energy at which ε₁ rises through zero with an ε₂ under 2, or under 5 if that zero is sharp. The strongest peak of energy loss can lie far higher.", "The remaining notes are on the crystal's structure and ground state.", "r²SCAN binds trivalent Yb too weakly, by about 0.6 eV for each Yb atom beyond its usual error, and divalent YbCl₂ by 0.4, in our tests against measurement. It also puts Yb's filled 4f levels too high, which narrows the gap of a compound of divalent Yb or closes it."], "caution": "The crystal's structure or ground state is in some doubt; see the notes after the results.", "values": {"unscreened_plasma_energy_of_free_electrons_eV": 3.55, "least_unscreened_plasma_energy_over_polarisations_eV": 3.08, "polarisation_of_plasmon_and_onset": "along b", "lowest_plasmon_eV": 4.28, "interband_onset_eV": null, "width_of_clear_window_above_plasmon_eV": 0.0, "reflectance_percent": {"450 nm": 64, "550 nm": 63, "633 nm": 69, "650 nm": 70}, "permittivity_at_633_nm": {"ε1": -11, "ε2": 11}, "interband_ε2": {"0.5 eV": 112, "0.75 eV": 59, "1 eV": 42, "1.25 eV": 30, "1.5 eV": 21, "2 eV": 11, "3 eV": 5.1, "5 eV": 2.9}, "plasmonic_quality_−ε1/ε2_at_633_nm": 0.99, "colour_CIELAB": {"L*": 84, "a*": 4, "b*": 1, "C*": 4}, "sunlight_absorbed_by_an_opaque_piece_percent": 30, "daylight_through_a_10_nm_film_percent": 37, "width_of_hyperbolic_range_eV": 0.0, "absorption_of_a_small_sphere_in_water_um2_per_um3": {"400 to 700 nm": 28, "700 to 1350 nm": 4.4}, "mean_interband_ε2_from_800_to_2500_nm": 49}, "structure": {"cell": {"a": 7.412, "b": 4.622, "c": 5.884}, "sites": [["Yb", "4c", 0.1796, 0.25, 0.137], ["Ag", "4c", 0.038, 0.25, 0.6379]], "relaxed_in": "r²SCAN", "starting_structure": "a calculated one from the Materials Project"}, "ground_state": {"method": "r²SCAN", "program": "dft", "energy_above_hull_meV_per_atom": 0, "magnetic_order": "none"}, "notes_on_the_results": {"notes": ["The free electrons' plasma energy is 3.55 eV (3.5 along a, 4.0 along b and 3.1 along c). The plasmon is given for light polarised along b, where the crystal conducts best. With the transitions between bands, the lowest plasmon lies at 4.28 eV, where that polarisation's ε₁ rises through zero and ε₂, with the free electrons' part, is 1.8. By axis, the lowest plasmons are: 4.48 eV (a zero at 0.43 eV is too damped) along a, 4.28 eV along b and 4.65 eV (a zero at 0.38 eV is too damped) along c.", "Up to 8 eV, the mean ε₂ of the transitions between bands has a local peak of 3.8 at 6.8 eV. For light polarised along b, the ε₂ of the transitions between bands is already over 1 at 0.3 eV, the lowest energy that is looked at, so no onset is given. It is over 1 at the plasmon, so no clear window, in which it would stay under 1, opens there.", "At 633 nm, by axis, ε is −8.6 + 13i along a, −14 + 10i along b and −12 + 12i along c. Depending on the polarisation, it reflects 63% along a, 75% along b and 70% along c, a contrast of 12 points.", "Between 0.5 and 5 eV, a small sphere of it in water absorbs with its most prominent peak at 3.66 eV, where its cross-section for each volume is 133 μm² per μm³ and ε is −2.8 + 2.6i for the polarisation that absorbs most. The sphere's plasmon needs ε₁ near −3.5 and a small ε₂.", "From 4.28 eV to 4.65 eV, ε₁ is negative for one polarisation and positive for another, and that is the widest of several such stretches. But to count as hyperbolic it has to be larger in size than ε₂ in both, and no such range is 0.05 eV wide. Within that stretch it comes nearest at 4.43 eV, where ε is −0.18 + 1.8i along a, 0.64 + 2.0i along b and −0.58 + 1.8i along c.", "The remaining notes are on the crystal's structure and ground state.", "Spin–orbit coupling takes the ground state's density of states at the Fermi level from 0.79 to 2.45 per eV per atom. So large a change may come from a sharp peak, and is then unreliable."]}, "run_times": {"this_property": ["r²SCAN single point with independent-particle optics (8 atoms, 300 k-points, 150-point k-mesh for the optics, 165 bands, k·p interpolation between the k-points): 8.0 min on 4 vCPUs (AMD EPYC)."]}}